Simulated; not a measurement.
{"formula": "Y2Rh4Ga3", "space_group": "Cmce", "property": "optical response and colour of a metal", "method": {"name": "r²SCAN", "program": "dft", "known_error": "In our tests on 21 metals, its reflectance near 633 nm missed the measured one by 4 percentage points in the median, but by 19 to 28 in copper, TiN and AuAl₂, and in an earlier test by 38 in VN."}, "notes": ["The spectrum is that of independent particles, without local fields or spin–orbit coupling. The free electrons' damping isn't calculated, but taken as 0.1 eV. The transitions between bands are smeared by 0.1 eV, and their lifetimes, which would smooth peaks and dips, are left out.", "A reflectance is a flat surface's at normal incidence, and the colour is that of its mirror reflection in daylight. They and ε are means over polarisations. The film is free-standing and has that mean ε, and the sunlight is AM1.5G. The sphere is far smaller than the wavelength, and a value for a range is a mean over photon energy.", "The lowest plasmon is taken as the first energy at which ε₁ rises through zero with an ε₂ under 2, or under 5 if that zero is sharp. The strongest peak of energy loss can lie far higher. Over 8 eV ε₁ often grazes zero, so the plasmon can be many eV wide, and another zero could have counted. Its energy hasn't been tested against measurement."], "structure": {"cell": {"a": 5.591, "b": 14.865, "c": 7.346}, "sites": [["Y", "8f", 0, 0.1083, 0.4178], ["Rh", "8e", 0.25, 0.4385, 0.25], ["Rh", "8f", 0, 0.1794, 0.0213], ["Ga", "4a", 0, 0, 0], ["Ga", "8e", 0.25, 0.2718, 0.25]], "relaxed_in": "r²SCAN", "starting_structure": "a calculated one from the Open Quantum Materials Database"}, "values": {"unscreened_plasma_energy_of_free_electrons_eV": 2.6, "least_unscreened_plasma_energy_over_polarisations_eV": 1.91, "polarisation_of_plasmon_and_onset": "along c", "lowest_plasmon_eV": 14.27, "interband_onset_eV": null, "reflectance_percent": {"450 nm": 53, "550 nm": 55, "633 nm": 58, "650 nm": 58}, "permittivity_at_633_nm": {"ε1": -2.1, "ε2": 23}, "interband_ε2": {"0.5 eV": 70, "0.75 eV": 54, "1 eV": 40, "1.25 eV": 31, "1.5 eV": 30, "2 eV": 23, "3 eV": 13, "5 eV": 7.5}, "plasmonic_quality_−ε1/ε2_at_633_nm": 0.09, "colour_CIELAB": {"L*": 79, "a*": 1, "b*": 2, "C*": 2}, "sunlight_absorbed_by_an_opaque_piece_percent": 41, "daylight_through_a_10_nm_film_percent": 22, "width_of_hyperbolic_range_eV": 0.0, "absorption_of_a_small_sphere_in_water_um2_per_um3": {"400 to 700 nm": 15, "700 to 1350 nm": 4.5}, "mean_interband_ε2_from_800_to_2500_nm": 43}, "ground_state": {"method": "r²SCAN", "program": "dft", "energy_above_hull_meV_per_atom": 0, "magnetic_order": "none"}, "notes_on_the_results": {"notes": ["The free electrons' plasma energy is 2.60 eV (1.9 along a, 2.4 along b and 3.3 along c). The plasmon is given for light polarised along c, where the crystal conducts best. That polarisation's ε₁ first rises through zero at 1.12 eV, but with an ε₂ of 31 that is too damped to count as a plasmon. The lowest zero that is sharp, or has little loss, is the plasmon at 14.27 eV.", "For light polarised along c, the ε₂ of the transitions between bands is already over 1 at 0.3 eV, the lowest energy that is looked at, so no onset is given. A clear window, in which it stays under 1 just above the plasmon, is looked for only where the plasmon lies under 5 eV.", "At 633 nm, by axis, ε is −3.2 + 22i along a, −3.4 + 22i along b and 0.25 + 26i along c.", "The absorption of a small sphere of it in water has no strong, clear peak between 0.5 and 5 eV, but rises to 69 μm² per μm³ by 5 eV. The sphere's plasmon needs ε₁ near −3.5 and a small ε₂.", "From 0.3 eV, the lowest energy that is looked at, to 0.97 eV, ε₁ is negative for one polarisation and positive for another, and that is the widest of several such stretches. But to count as hyperbolic it has to be larger in size than ε₂ in both, and no such range is 0.05 eV wide. Within that stretch it comes nearest at 0.30 eV, where ε is 38 + 117i along a, −7.2 + 147i along b and −65 + 135i along c."]}, "run_times": {"this_property": ["r²SCAN single point with independent-particle optics (18 atoms, 216 k-points, 108-point k-mesh for the optics, 282 bands, k·p interpolation between the k-points): 83 s on 16 vCPUs (AMD EPYC)."]}}